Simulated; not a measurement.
{"formula": "SrRhPdSnSb", "space_group": "P4/nmm", "property": "Mössbauer parameters", "of": {"nucleus": "121Sb"}, "method": {"name": "r²SCAN", "program": "dft", "known_error": "In our tests its isomer shifts missed 16 measured ones by 0.5 mm/s on average, and its quadrupole couplings missed 83 measured ones of various elements, three of them Sb's, by 10% in the median."}, "notes": ["The parameters are for atoms at rest. Velocities are for the γ ray of 37.13 keV. The coupling is eQVzz, for the ground level's tabulated quadrupole moment Q of −543 mb (Stone, IAEA, INDC(NDS)-0833, 2021).", "The isomer shift is against InSb, from the density at the nucleus by a straight line that is fitted to the measured shifts of 16 sites. In our tests that line put InSb itself at +0.47 mm/s, and not at zero. How well it ranks similar crystals hasn't been tested.", "Spin–orbit coupling is left out, which can move the gradients at and beside Sn and Sb. In our tests it moved some heavy elements' by next to nothing, and Bi's in Bi₂Se₃ by over half."], "caution": "Some of these results are doubtful; see the notes after them.", "values": {"sites": {"Sb": {"isomer_shift_mm_per_s": 1.38, "quadrupole_coupling_mm_per_s": -0.27, "Vzz_1e21_V_per_m2": 0.62, "asymmetry": 0, "Vzz_axis": "along c (towards a neighbouring Rh)"}}}, "structure": {"origin_choice": 2, "cell": {"a": 4.622, "c": 10.609}, "sites": [["Sr", "2c", 0.25, 0.25, 0.2425], ["Rh", "2c", 0.25, 0.25, 0.6242], ["Pd", "2a", 0.75, 0.25, 0], ["Sn", "2b", 0.75, 0.25, 0.5], ["Sb", "2c", 0.25, 0.25, 0.8672]], "relaxed_in": "r²SCAN", "starting_structure": "a calculated one from the Open Quantum Materials Database"}, "ground_state": {"method": "r²SCAN", "program": "dft", "energy_above_hull_meV_per_atom": 19, "magnetic_order": "none"}, "notes_on_the_results": {"notes": ["At Sb, a coarser mesh of k-points changes the quadrupole coupling by 0.03 mm/s.", "By Löwdin's projections, Sb's valence shell holds 1.50 s and 3.50 p electrons, of which the p orbital along the axis of Vzz holds 1.11 electrons, and the two across it 1.19 each on average. These counts move charge from anions to cations, so they compare only between sites with like neighbours, and to about 0.03 electron. In our tests an imbalance of under 0.2 electron followed the gradient poorly. In a few test crystals an s electron was worth about −19 mm/s of shift, and a p electron +1."]}, "run_times": {"this_property": ["r²SCAN single point with electric field gradients (10 atoms, 1,690 k-points): 19 s on 16 vCPUs (AMD EPYC).", "r²SCAN single point with electric field gradients (10 atoms, 784 k-points): 48 s on 4 vCPUs (Intel Xeon).", "r²SCAN single point (10 atoms, 384 k-points): 66 s on 4 vCPUs (Intel Xeon).", "Together these used 13 vCPU-minutes."]}}